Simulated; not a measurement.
{"formula": "MnRh14Zn", "space_group": "Amm2", "property": "magnetic ground state among collinear orders", "method": {"name": "r²SCAN", "program": "dft", "known_error": "On metals of V to Ni other than oxides and halides in our tests, it told rightly whether a magnet has a net moment or is an antiferromagnet in 82 of 96, made strong magnets' net moments 14% too large on average, and gave moments to 13 of 22 that have no magnetic order. Its competing phases and elements may have used any of our builds. Put on one zero, their energies agreed within 0.13 meV per atom in nine of ten, but about one magnetic run in fifty ended in another state."}, "notes": ["The moments are spins alone, and a site's is that within a sphere whose radius is about 0.4 of its atom's shortest bond.", "A label such as Rh2 counts that element's sites, in the structure's order.", "Plain r²SCAN's moments in the antiferromagnetic metals that we tested were about right where the measured ones are large, but 1 to 2 μB too high where those are about 2 μB or less. Plain r²SCAN also gives moments, small or large, to many metals that have no magnetic order."], "caution": "Some of these results are doubtful; see the notes after them.", "structure": {"cell": {"a": 8.768, "b": 5.392, "c": 9.29}, "sites": [["Mn", "2a", 0, 0, 0], ["Rh", "2b", 0.5, 0, 0.1664], ["Rh", "2b", 0.5, 0, 0.6662], ["Rh", "4c", 0.248, 0, 0.833], ["Rh", "4c", 0.2476, 0, 0.3329], ["Rh", "4d", 0, 0.2487, 0.7491], ["Rh", "4e", 0.5, 0.25, 0.9165], ["Rh", "8f", 0.2491, 0.2497, 0.0833], ["Zn", "2a", 0, 0, 0.5003]], "relaxed_in": "r²SCAN", "starting_structure": "a calculated one from the Alexandria database"}, "values": {"magnetic_order": "antiferromagnetic", "kind_of_order_is_decided_in_this_method": true, "net_moment_μB_per_formula_unit": 0.0, "site_moments_μB": {"Mn": [3.8, -3.8], "Rh2": [0.23, -0.23], "Rh3": [0.07, -0.07], "Rh5": [0.09, -0.09, 0.01, -0.01], "Rh6": [0.07, -0.07, 0.0], "Rh7": [0.07, -0.07, 0.02, -0.02]}, "list_of_orders": [{"order": "spins opposed in all of the Mn–Mn pairs at 5.37 Å, none at 5.40 Å and none at 8.77 Å", "energy_meV_per_magnetic_atom": -12.0}, {"order": "the ground state's order (spins opposed in half of the Mn–Mn pairs at 5.37 Å, all at 5.40 Å and none at 8.77 Å)", "energy_meV_per_magnetic_atom": -11.9}, {"order": "parallel spins", "energy_meV_per_magnetic_atom": 0}, {"order": "spins opposed in half of the Mn–Mn pairs at 5.37 Å, all at 5.40 Å and all at 8.77 Å", "energy_meV_per_magnetic_atom": 3.0}]}, "ground_state": {"method": "r²SCAN", "program": "dft", "energy_above_hull_meV_per_atom": 44}, "notes_on_the_results": {"notes": ["By their coarse meshes of k-points, the list's energies can be several meV off.", "Spins are opposed in half of the Mn–Mn pairs at 5.37 Å and in all at 5.39 Å. The spins form alternating (011) layers, 4.7 Å apart.", "This is the lowest state found from seven collinear starts. The list's distances and energies, per Mn, are from rougher runs with fewer k-points, on the structure relaxed from parallel spins. With the two compared states relaxed and with the full k-points, this state lies 18.6 meV per Mn below parallel spins. The order that is lowest in the list has no final run to set against this one, so the pattern of the opposed spins is in doubt. The list leaves out further states, from +4.2 up."]}}